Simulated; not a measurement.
{"formula": "BaSnS2", "space_group": "P2_1/c", "property": "relaxed structure and ground state", "method": {"name": "revPBE", "program": "dft", "in_general": "The crystal is relaxed with density functional theory in a plane-wave PAW code, using revPBE, a GGA functional, with spin. DFT starts from a learned potential's guess (PET-MAD or PET-OMat) where that lies near the starting structure, and from the starting structure too where the guess goes far. A few collinear magnetic orders are tried wherever a moment survives, and the relaxation keeps the starting symmetry unless such an order lowers it. All this is at 0 K, for perfectly ordered crystals, without zero-point energy, spin–orbit coupling, a Hubbard U or long-range dispersion forces."}, "values": {"volume_Å3_per_atom": 32.16, "density_g_per_cm3": 4.13, "formation_energy_eV_per_atom": -1.281, "band_gap_eV": 1.66, "least_direct_gap_eV": 1.7, "magnetic_order": "none"}, "structure": {"cell": {"a": 6.276, "b": 12.833, "c": 6.399, "beta": 93.26}, "sites": [["Ba", "4e", 0.0235, 0.1257, 0.2576], ["Sn", "4e", 0.5018, 0.6368, 0.7344], ["S", "4e", 0.0809, 0.1241, 0.7579], ["S", "4e", 0.4763, 0.6623, 0.1448]], "relaxed_in": "revPBE", "starting_structure": "a measured one from the Crystallography Open Database", "before_relaxation": {"space_group": "P2_1/c", "cell": {"a": 6.085, "b": 12.14, "c": 6.236, "beta": 97.06}, "sites": [["Ba", "4e", 0.0567, 0.1204, 0.2589], ["Sn", "4e", 0.4588, 0.6307, 0.6982], ["S", "4e", 0.1249, 0.1239, 0.7668], ["S", "4e", 0.4301, 0.6619, 0.1084]]}}, "measured": ["Measured at an unlisted temperature: a = 6.085 Å, b = 12.140 Å, c = 6.236 Å and β = 97.06° (Iglesias and Steinfink, Acta Crystallographica B 29, 1480, 1973; COD 2106986). The relaxed volume is 12.6% larger. In the measured cell, the relaxed fractional coordinates put the farthest atom 0.34 Å from its measured place."], "notes_on_the_results": {"notes": ["Relaxed BaSnS₂: space group P2_1/c, 16 atoms in the primitive cell, 32.16 Å³ per atom, 4.13 g/cm³", "Neighbours: Ba has 6 S at 3.20 to 3.27 Å [BaS₆ octahedron, angles 75 to 111°]. Sn has 3 S (1 at 2.62, 1 at 2.64 and 1 at 2.66 Å) [SnS₃ trigonal pyramid]. S1 has 1 Sn at 2.62 Å and 4 Ba at 3.20 to 3.27 Å. S2 has 2 Sn at 2.64 and 2.66 Å (109° apart) and 2 Ba at 3.20 and 3.27 Å.", "Formation energy: −1.281 eV per atom, from bcc Ba (space group Im-3m), grey Sn (space group Fd-3m) and orthorhombic S₈ (space group Fddd).", "Magnetism: no moments survive from a start with parallel spins.", "Band gap (revPBE): 1.66 eV, indirect, from a point near k = (0.48, 0, −0.38) to the zone-boundary point k = (0.5, 0, 0). The least direct gap is 1.70 eV, at the zone-boundary point k = (0.5, 0, 0). Here k is in the reciprocal axes of the conventional cell."]}, "run_times": {"this_calculation": ["revPBE single point, 2 runs (16 atoms): 10 s (18 k-points, spin-polarised) and 18 s (72 k-points) on 4 vCPUs (AMD EPYC).", "revPBE relaxation (16 atoms, 18 k-points, 7 steps): 16 s on 4 vCPUs (AMD EPYC).", "revPBE single point with band energies, 3 runs (16 atoms, 18 k-points): from 10 s (bands at 64 k-points) to 12 s (bands at 45 k-points) on 16 vCPUs, summing to 34 s.", "Together these used 12 vCPU-minutes."]}}